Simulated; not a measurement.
{"formula": "Cu2Al2SeS3", "space_group": "C2", "property": "relaxed structure and formation energy", "method": {"name": "r²SCAN", "program": "dft", "known_error": "On compounds other than oxides and halides in our tests, it missed measured formation enthalpies by 0.06 eV per atom and volumes by 1.6% on average. Its competing phases and elements may have used one too. Put on one zero, their energies agreed within 0.13 meV per atom in nine of ten, but about one magnetic run in fifty ended in another state."}, "notes": ["A learned potential took the relaxation's first steps, and DFT finished it. No distortion of lower symmetry was looked for, except any that an order of spins or orbitals brings, so the crystal may be unstable against one.", "The hull is built from a list of measured and predicted phases of these elements, in the same method. Most of those were relaxed by a learned potential and then loosely by DFT, which in a few left the potential's cell as it was.", "In our tests the cohesive energies of 22 transition metals missed by 0.4 eV per atom on average, and a compound carries its elements' errors in proportion.", "A label such as S1 counts that element's sites, in the structure's order.", "The formation energy is relative to fcc Cu, fcc Al, trigonal Se and orthorhombic S₈.", "Our list of phases has no other structure of this formula, so none was compared.", "r²SCAN puts Cu's and Ag's filled d levels too high, so such a compound's gap is typically 0.6 to 1.1 eV too narrow, and can close."], "values": {"formation_energy_eV_per_atom": -0.911, "energy_above_hull_meV_per_atom": 5, "cohesive_energy_eV_per_atom": 4.21, "band_gap_eV": 2.02, "gap_is_direct": true, "least_direct_gap_eV": 2.02, "density_g_per_cm3": 3.87, "volume_Å3_per_atom": 19.12, "magnetic_order": "none", "dimensions_of_bonding": 3, "is_polar": true, "nearest_neighbours_Å": {"Al–S": 2.27, "Cu–S": 2.3, "Al–Se": 2.38}, "neighbours": {"Cu": "3 S (2 at 2.30 and 1 at 2.31 Å) and 1 Se at 2.44 Å [CuS₃Se tetrahedron, angles 105 to 114°]", "Al": "3 S (2 at 2.27 and 1 at 2.28 Å) and 1 Se at 2.38 Å [AlS₃Se tetrahedron]", "Se": "2 Al at 2.38 Å and 2 Cu at 2.44 Å", "S1": "2 Al at 2.27 Å and 2 Cu at 2.30 Å", "S2": "2 Al at 2.27 and 2.28 Å and 2 Cu at 2.30 and 2.31 Å"}, "shortest_distances_of_other_pairs_Å": {"Cu–Al": 3.64, "Cu–Cu": 3.67, "Al–Al": 3.74}, "lowest_mixture_of_other_formulas": [{"formula": "CuAlS2", "space_group": "I-42d", "share_of_atoms": 0.75, "formation_energy_eV_per_atom": -0.971, "structure_is_from": "the Materials Project"}, {"formula": "CuAlSe2", "space_group": "I-42d", "share_of_atoms": 0.25, "formation_energy_eV_per_atom": -0.753, "structure_is_from": "the Materials Project"}], "energy_above_that_mixture_meV_per_atom": 5}, "structure": {"cell": {"a": 11.871, "b": 5.365, "c": 5.369, "beta": 116.57}, "sites": [["Cu", "4c", 0.1321, 0, 0.8676], ["Al", "4c", 0.1274, 0.5205, 0.3839], ["Se", "2a", 0, 0.2625, 0], ["S", "2b", 0, 0.7578, 0.5], ["S", "4c", 0.2501, 0.2652, 0.7413]], "relaxed_in": "r²SCAN", "before_relaxation": {"source": "a calculated one from the Open Quantum Materials Database", "space_group": "C2", "cell": {"a": 11.91, "b": 5.399, "c": 5.389, "beta": 116.49}, "sites": [["Cu", "4c", 0.1312, 0, 0.8687], ["Al", "4c", 0.1278, 0.5209, 0.3855], ["Se", "2a", 0, 0.2633, 0], ["S", "2b", 0, 0.7595, 0.5], ["S", "4c", 0.2498, 0.2644, 0.7419]]}}, "notes_on_the_results": {"notes": ["Through its 1 Se and 3 S, Cu shares corners with 4 Cu (Cu–S/Se–Cu 106 to 111°) and 8 Al. Through its 1 Se and 3 S, Al shares corners with 8 Cu and 4 Al (Al–S/Se–Al 109 to 112°).", "No moments survive from a start with parallel spins.", "The band gap is direct, at Γ."]}, "run_times": {"relaxation_and_ground_state": ["The learned potential PET-MAD, first guess at the structure, which DFT may not use (8 atoms): 13 s on 4 vCPUs (AMD EPYC).", "r²SCAN single point, 2 runs (8 atoms): 7 s (60 k-points, spin-polarised) and 10 s (245 k-points) on 4 vCPUs (AMD EPYC).", "r²SCAN relaxation (8 atoms, 60 k-points, 5 steps): 8 s on 4 vCPUs (AMD EPYC).", "r²SCAN single point with band energies, 2 runs (8 atoms, 60 k-points): 10 s (bands at 110 k-points) and 13 s (bands at 5 k-points) on 4 vCPUs (AMD EPYC).", "Together these used 4.1 vCPU-minutes."]}}